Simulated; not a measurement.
{"formula": "Nb5W2Mo5", "space_group": "C2/m", "property": "optical response and colour of a metal", "method": {"name": "r²SCAN", "program": "dft", "known_error": "In our tests on 21 metals, its reflectance near 633 nm missed the measured one by 4 percentage points in the median, but by 19 to 28 in copper, TiN and AuAl₂, and in an earlier test by 38 in VN."}, "notes": ["The spectrum is that of independent particles, without local fields or spin–orbit coupling. The free electrons' damping isn't calculated, but taken as 0.1 eV. The transitions between bands are smeared by 0.1 eV, and their lifetimes, which would smooth peaks and dips, are left out.", "A reflectance is a flat surface's at normal incidence, and the colour is that of its mirror reflection in daylight. They and ε are means over polarisations. The film is free-standing and has that mean ε, and the sunlight is AM1.5G. The sphere is far smaller than the wavelength, and a value for a range is a mean over photon energy.", "The lowest plasmon is taken as the first energy at which ε₁ rises through zero with an ε₂ under 2, or under 5 if that zero is sharp. The strongest peak of energy loss can lie far higher. Over 8 eV ε₁ often grazes zero, so the plasmon can be many eV wide, and another zero could have counted. Its energy hasn't been tested against measurement."], "structure": {"cell": {"a": 9.641, "b": 4.531, "c": 9.643, "beta": 109.59}, "sites": [["Nb", "2a", 0, 0, 0], ["Nb", "4i", 0.1636, 0, 0.5018], ["Nb", "4i", 0.2518, 0, 0.249], ["W", "4i", 0.0826, 0, 0.7541], ["Mo", "2d", 0, 0.5, 0.5], ["Mo", "4i", 0.3317, 0, 0.9985], ["Mo", "4i", 0.419, 0, 0.7525]], "relaxed_in": "r²SCAN", "starting_structure": "a calculated one from the Alexandria database"}, "values": {"unscreened_plasma_energy_of_free_electrons_eV": 6.81, "least_unscreened_plasma_energy_over_polarisations_eV": 6.67, "polarisation_of_plasmon_and_onset": "none, as they are those of the mean ε", "lowest_plasmon_eV": 10.88, "interband_onset_eV": null, "reflectance_percent": {"450 nm": 61, "550 nm": 58, "633 nm": 60, "650 nm": 61}, "permittivity_at_633_nm": {"ε1": -3.0, "ε2": 26}, "interband_ε2": {"0.5 eV": 61, "0.75 eV": 41, "1 eV": 36, "1.25 eV": 35, "1.5 eV": 30, "2 eV": 26, "3 eV": 20, "5 eV": 22}, "plasmonic_quality_−ε1/ε2_at_633_nm": 0.11, "colour_CIELAB": {"L*": 81, "a*": 2, "b*": -2, "C*": 2}, "sunlight_absorbed_by_an_opaque_piece_percent": 32, "daylight_through_a_10_nm_film_percent": 16, "width_of_hyperbolic_range_eV": 0.0, "absorption_of_a_small_sphere_in_water_um2_per_um3": {"400 to 700 nm": 11, "700 to 1350 nm": 3.8}, "mean_interband_ε2_from_800_to_2500_nm": 39}, "ground_state": {"method": "r²SCAN", "program": "dft", "energy_above_hull_meV_per_atom": 45, "magnetic_order": "none"}, "notes_on_the_results": {"notes": ["The free electrons' plasma energy is 6.81 eV (7.0 along b, 6.8 nearly perpendicular to the ab plane and 6.7 at 4° from a). The mean ε₁ first rises through zero at 2.32 eV, but with an ε₂ of 26 that is too damped to count as a plasmon. The lowest zero that is sharp, or has little loss, is the plasmon at 10.88 eV.", "Up to 8 eV, the mean ε₂ of the transitions between bands has a local peak of 24 at 4.8 eV. It is already over 1 at 0.3 eV, the lowest energy that is looked at, so no onset is given. A clear window, in which it stays under 1 just above the plasmon, is looked for only where the plasmon lies under 5 eV.", "The absorption of a small sphere of it in water has no strong, clear peak between 0.5 and 5 eV, but rises to 23 μm² per μm³ by 5 eV. The sphere's plasmon needs ε₁ near −3.5 and a small ε₂.", "From 2.24 eV to 2.46 eV, ε₁ is negative for one polarisation and positive for another, and that is the widest of several such stretches. But to count as hyperbolic it has to be larger in size than ε₂ in both, and no such range is 0.05 eV wide. Within that stretch it comes nearest at 2.32 eV, where ε is −0.58 + 26i nearly perpendicular to the bc plane and 0.62 + 26i at 4° from c."]}, "run_times": {"this_property": ["r²SCAN single point with independent-particle optics (12 atoms, 300 k-points, 204 bands, k·p interpolation between the k-points): 78 s on 16 vCPUs (AMD EPYC)."]}}